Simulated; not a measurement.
{"formula": "MgNi2O4", "space_group": "I4_1/amd", "property": "dielectric response", "method": {"name": "PBEsol+U (U = 6.2 eV on Ni) perturbation theory, at 0 K", "program": "dft", "known_error": "In our tests of PBEsol on magnetic insulators, nearly all with a U, the electronic permittivity was typically 17% above the measured one (17 crystals, whose mean errors ran from 5 to 40%), and the static one typically 15% off, mostly too high, and at worst by about 43% (19, many measured at room temperature)."}, "notes": ["The remaining notes are on the crystal's structure and ground state.", "In our tests on oxides, the gap in r²SCAN with a U missed measured ones by 0.5 eV on average, and was about as often too wide as too narrow.", "r²SCAN+U can choose the wrong magnetic order, or give one to a crystal that really has none."], "values": {"static_permittivity": null, "electronic_permittivity": null, "ionic_permittivity": null, "refractive_index": null, "principal_refractive_indices": null, "birefringence": null, "reflectance_below_the_gap": null, "electronic_polarisability_Å3_per_formula_unit": null, "static_permittivity_tensor": null, "electronic_permittivity_tensor": null, "born_charges_e": null, "infrared_active_frequencies_cm-1": null, "permittivity_that_each_adds": null, "other_optical_frequencies_cm-1": null, "highest_polar_longitudinal_frequency_cm-1": null}, "structure": {"origin_choice": 2, "cell": {"a": 5.611, "c": 8.863}, "sites": [["Mg", "4a", 0, 0.75, 0.125], ["Ni", "8d", 0, 0, 0.5], ["O", "16h", 0, 0.0248, 0.2615]], "relaxed_in": "r²SCAN+U (U = 2.4 eV on Ni)", "starting_structure": "a calculated one from the Materials Project"}, "ground_state": {"method": "r²SCAN+U", "program": "dft", "energy_above_hull_meV_per_atom": 37, "magnetic_order": "ferromagnetic"}, "notes_on_the_results": {"notes": ["No permittivity is given. In r²SCAN+U the gap is under 0.3 eV, so the crystal was relaxed again in PBEsol+U, with a U of 6.2 eV on Ni. These results are for that crystal, and the structure that is given is the one from which it began. The new cell is 0.7% larger, and its gap on the k-mesh is 0.05 eV. In PBEsol+U the crystal has no gap, so it screens a steady field completely.", "The remaining notes are on the crystal's structure and ground state.", "Another structure of this formula, one from our own calculations in space group Imma, lies 34 meV per atom below the crystal.", "The gap depends on the magnetic order: on the k-points of the final runs in r²SCAN+U, an order with opposed spins at +3.9 meV per Ni has a gap about 0.4 eV wider than the given order's."]}, "run_times": {"this_property": ["PBEsol+U single point, 6 runs (14 atoms, spin-polarised): from 6 s (75 k-points, light settings) to 23 s (9×9×9 k-mesh) on 4 vCPUs (AMD EPYC), summing to 68 s.", "PBEsol+U search for the lowest filling of the orbitals, 2 runs (14 atoms, 16 k-points, spin-polarised, light settings): 4 to 5 s each on 4 vCPUs (AMD EPYC).", "PBEsol+U relaxation (14 atoms, 5×5×5 k-mesh, spin-polarised, 5 steps): 16 s on 4 vCPUs (AMD EPYC).", "PBEsol+U single point with band energies, 5 runs (14 atoms, 9×9×9 k-mesh, spin-polarised): from 7 s (bands at 18 k-points) to 22 s (bands at 467 k-points) on 16 vCPUs (AMD EPYC), summing to 66 s.", "Together these used 24 vCPU-minutes."]}}